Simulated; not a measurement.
{"formula": "Rb3PaGe2Te6", "space_group": "C2/m", "property": "relaxed structure and formation energy", "method": {"name": "r²SCAN+rVV10", "program": "dft", "known_error": "On compounds of Pa to Cm in our tests, with or without rVV10, it missed over 50 measured formation enthalpies by 0.07 to 0.08 eV per atom and 147 volumes by 2.2% on average. Its competing phases and elements may have used any of our builds. Put on one zero, their energies agreed within 0.13 meV per atom in nine of ten, but about one magnetic run in fifty ended in another state."}, "notes": ["A learned potential took the relaxation's first steps, and DFT finished it. No distortion of lower symmetry was looked for, except any that an order of spins or orbitals brings, so the crystal may be unstable against one.", "The values with spin–orbit coupling rest on a further run, with no atom moved. All the others leave it out. With Pa to Cm we haven't tested the coupling's effect on the formation energy against measurement, and it can differ much between functionals and between programs.", "The hull is built from a list of measured and predicted phases of these elements, in the same method. Most of those were relaxed by a learned potential and then loosely by DFT, which in a few left the potential's cell as it was.", "In our tests the cohesive energies of Th to Cm missed by up to 1 eV per atom.", "A label such as Rb1 counts that element's sites, in the structure's order.", "Our list of phases has no other structure of this formula, so none was compared.", "Few compounds of Pa have been made, so a missing competing phase is likelier than usual.", "Protactinium has no stable isotope, so this crystal is radioactive.", "Without spin–orbit coupling, a narrow gap in r²SCAN+rVV10 of a compound of Sb, Te, Hg or Tl can be too wide as well as too narrow.", "With spin–orbit coupling a gap in r²SCAN+rVV10 is usually too narrow, so it needn't be nearer the real one than the gap without."], "structure": {"cell": {"a": 7.719, "b": 13.364, "c": 8.687, "beta": 107.19}, "sites": [["Rb", "2a", 0, 0, 0], ["Rb", "4g", 0, 0.3311, 0], ["Pa", "2d", 0, 0.5, 0.5], ["Ge", "4h", 0, 0.1662, 0.5], ["Te", "4i", 0.2328, 0, 0.6925], ["Te", "8j", 0.2295, 0.3342, 0.6916]], "relaxed_in": "r²SCAN+rVV10", "before_relaxation": {"source": "a calculated one from the Alexandria database", "space_group": "C2/m", "cell": {"a": 7.827, "b": 13.553, "c": 8.78, "beta": 107.25}, "sites": [["Rb", "2a", 0, 0, 0], ["Rb", "4g", 0, 0.3309, 0], ["Pa", "2d", 0, 0.5, 0.5], ["Ge", "4h", 0, 0.166, 0.5], ["Te", "4i", 0.2332, 0, 0.6893], ["Te", "8j", 0.2278, 0.335, 0.6886]]}}, "values": {"formation_energy_eV_per_atom": -0.823, "energy_above_hull_meV_per_atom": 37, "cohesive_energy_eV_per_atom": 3.53, "band_gap_eV": 1.17, "gap_is_direct": false, "least_direct_gap_eV": 1.19, "density_g_per_cm3": 5.42, "volume_Å3_per_atom": 35.67, "magnetic_order": "none", "formation_energy_with_spin_orbit_eV_per_atom": -0.828, "band_gap_with_spin_orbit_eV": 0.99, "least_direct_gap_with_spin_orbit_eV": 1.07, "dimensions_of_bonding": 3, "is_polar": false, "nearest_neighbours_Å": {"Pa–Te": 3.01, "Ge–Te": 3.03, "Rb–Te": 3.62}, "neighbours": {"Rb1": "6 Te (4 at 3.62 and 2 at 3.63 Å) [RbTe₆ octahedron, angles 75 to 105°]", "Rb2": "6 Te (4 at 3.62 and 2 at 3.64 Å) [RbTe₆ octahedron, angles 75 to 105°]", "Pa": "6 Te at 3.01 Å [PaTe₆ octahedron, angles 85 to 95°]", "Ge": "6 Te at 3.03 Å [GeTe₆ octahedron, angles 85 to 95°]", "Te1": "1 Pa at 3.01 Å, 2 Ge at 3.03 Å and 3 Rb (1 at 3.63 and 2 at 3.64 Å)", "Te2": "1 Pa at 3.01 Å, 2 Ge at 3.03 Å and 3 Rb at 3.62 Å"}, "lowest_mixture_of_other_formulas": [{"formula": "Rb3GeTe3", "space_group": "C2/c", "share_of_atoms": 0.454, "formation_energy_eV_per_atom": -0.963, "structure_is_by_analogy": true}, {"formula": "RbPa2Te5", "space_group": "I4/mcm", "share_of_atoms": 0.222, "formation_energy_eV_per_atom": -1.136, "structure_is_from": "Alexandria"}, {"formula": "RbPaTe6", "space_group": "P2_1/c", "share_of_atoms": 0.222, "formation_energy_eV_per_atom": -0.77, "structure_is_by_analogy": true}, {"formula": "Ge", "share_of_atoms": 0.102}], "energy_above_that_mixture_meV_per_atom": 37}, "notes_on_the_results": {"notes": ["Through its 6 Te, Pa shares edges with 6 Ge. Through its 6 Te, Ge shares edges with 3 Pa and 3 Ge. That count leaves out Rb.", "The formation energy is relative to bcc Rb, tetragonal Pa, diamond Ge and trigonal Te.", "No moments survive from a start with parallel spins.", "The band gap is indirect, from the zone-boundary point k = (0, 0, 0.5) to the zone-boundary point k = (0, 1, 0.5). The least direct gap lies at the zone-boundary point k = (0, 0, 0.5). Here k is in the reciprocal axes of the conventional cell."]}, "run_times": {"relaxation_and_ground_state": ["The learned potential PET-MAD, first guess at the structure, which DFT may not use (12 atoms): 10 s on 4 vCPUs (Intel Xeon).", "r²SCAN+rVV10 single point, 2 runs (12 atoms): 6 s (18 k-points) and 30 s (3×3×3 k-mesh, spin-polarised) on 4 vCPUs.", "r²SCAN+rVV10 relaxation, 2 runs (12 atoms): 6 s (100 k-points, 2 steps) and 9 s (3×3×3 k-mesh, 6 steps) on 16 vCPUs (AMD EPYC).", "r²SCAN+rVV10 single point with band energies, 2 runs (12 atoms, 3×3×3 k-mesh): 7 s (bands at 81 k-points) and 15 s (bands at 93 k-points) on 16 vCPUs.", "r²SCAN+rVV10+SOC single point with band energies, 2 runs (12 atoms, 18 k-points): 7 s (bands at 9 k-points) and 7 s (with a search for the band edges over many further k-points) on 16 vCPUs (AMD EPYC).", "Together these used 17 vCPU-minutes."]}}